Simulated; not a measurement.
{"formula": "Fe3Pd13", "space_group": "Amm2", "property": "electric field gradients and quadrupole couplings", "method": {"name": "r²SCAN", "program": "our DFT code", "known_error": "In our tests on 74 crystals, none a known magnet or with a U, 83 quadrupole couplings lay typically 10% from the measured ones, but small ones can be far off, and in four salts with nearly degenerate d orbitals Fe's Mössbauer splittings were mostly 1.6 to 3 times too large."}, "notes": ["The gradients are for atoms at rest. Vzz is the tensor's principal value of largest size. A coupling is the size of eQVzz/h, for the isotope's tabulated quadrupole moment Q (Stone, IAEA, INDC(NDS)-0833, 2021). A site's number counts its element's sites in the structure's order.", "The gradients are those of the magnetic state, whose order, uneven filling of the orbitals or slight distortion can give a site a gradient or an asymmetry that the structure's symmetry forbids. Where it makes a site's atoms differ, the largest is given. An NQR line leaves out the hyperfine field of that order, which would split it.", "The remaining notes are on the crystal's structure and ground state.", "r²SCAN puts the magnetic metals Cr, Fe and Co too low in energy beside many of their compounds, so one that has been made can seem unstable, most of all where that element is among its competing phases.", "r²SCAN can give a metal moments that are too large, or that the real one lacks, and can choose the wrong order."], "caution": "Some of these results are doubtful; see the notes after them.", "structure": {"cell": {"a": 7.696, "b": 7.646, "c": 7.918}, "sites": [["Fe", "2a", 0, 0, 0], ["Fe", "4c", 0.2609, 0, 0.2768], ["Pd", "2a", 0, 0, 0.5184], ["Pd", "2b", 0.5, 0, 0.0245], ["Pd", "2b", 0.5, 0, 0.5183], ["Pd", "4c", 0.2399, 0, 0.7696], ["Pd", "4d", 0, 0.2255, 0.2617], ["Pd", "4e", 0.5, 0.2477, 0.2713], ["Pd", "8f", 0.2445, 0.2418, 0.0205]], "relaxed_in": "r²SCAN", "starting_structure": "a calculated one from the Alexandria database"}, "values": {"sites": {"Fe1": {"Vzz_1e21_V_per_m2": -1.58, "asymmetry": 0.64}, "Fe2": {"Vzz_1e21_V_per_m2": -1.6, "asymmetry": 0.96}, "Pd1": {"Vzz_1e21_V_per_m2": 1.43, "asymmetry": 0.59, "Vzz_axis": "along a", "isotope": "105Pd", "quadrupole_coupling_size_MHz": 22.8, "highest_NQR_line_MHz": 6.46}, "Pd2": {"Vzz_1e21_V_per_m2": 1.18, "asymmetry": 0.67, "Vzz_axis": "along c", "isotope": "105Pd", "quadrupole_coupling_size_MHz": 18.9, "highest_NQR_line_MHz": 5.27}, "Pd3": {"Vzz_1e21_V_per_m2": -2.29, "asymmetry": 0.38, "Vzz_axis": "along b", "isotope": "105Pd", "quadrupole_coupling_size_MHz": 36.5, "highest_NQR_line_MHz": 10.7}, "Pd4": {"Vzz_1e21_V_per_m2": 3.57, "asymmetry": 0.34, "Vzz_axis": "along its bonds to Fe and Pd", "isotope": "105Pd", "quadrupole_coupling_size_MHz": 57.0, "highest_NQR_line_MHz": 16.7}, "Pd5": {"Vzz_1e21_V_per_m2": 3.15, "asymmetry": 0.59, "Vzz_axis": "towards a neighbouring Fe", "isotope": "105Pd", "quadrupole_coupling_size_MHz": 50.3, "highest_NQR_line_MHz": 14.3}, "Pd6": {"Vzz_1e21_V_per_m2": -1.39, "asymmetry": 0.27, "Vzz_axis": "at 85° to its shortest bond (to Fe)", "isotope": "105Pd", "quadrupole_coupling_size_MHz": 22.1, "highest_NQR_line_MHz": 6.54}, "Pd7": {"Vzz_1e21_V_per_m2": 3.15, "asymmetry": 0.73, "Vzz_axis": "at 39° to its shortest bond (to Fe)", "isotope": "105Pd", "quadrupole_coupling_size_MHz": 50.3, "highest_NQR_line_MHz": 13.9}}}, "ground_state": {"method": "r²SCAN", "program": "our DFT code", "energy_above_hull_meV_per_atom": 17, "magnetic_order": "ferromagnetic"}, "notes_on_the_results": {"notes": ["At Pd1, a coarser mesh of k-points changes the gradient by 6%.", "At Pd2, a coarser mesh of k-points changes the gradient by 8%.", "By Löwdin's projections, Pd4's d orbitals hold 9.35 electrons, and dxy + dx²−y² − (dxz + dyz)/2 − dz² is +0.03, with z along the axis of Vzz; Pd5's d orbitals hold 9.34 electrons, and dxy + dx²−y² − (dxz + dyz)/2 − dz² is 0.00, with z along the axis of Vzz; Pd7's d orbitals hold 9.34 electrons, and dxy + dx²−y² − (dxz + dyz)/2 − dz² is 0.00, with z along the axis of Vzz. These counts move charge from anions to cations, so they compare only between sites with like neighbours, and to about 0.03 electron. A positive imbalance makes Vzz more positive, but uneven p orbitals, which aren't counted, often outweigh it.", "The gradient at Pd1, Pd2, Pd3, Pd4, Pd5, Pd6 and Pd7 is what is left of large parts that cancel. In our repeats of gradients over 0.3 × 10²¹ V/m² that passed our other checks, our DFT code's and VASP's sizes differed by over a quarter at 3 of 36 sites of Pd and 12 of 55 of Pt.", "At Fe1 and Fe2, a coarser mesh of k-points may change the gradient by up to a quarter, or by 0.04 × 10²¹ V/m² where it is small.", "Where the asymmetry is near 1, Vzz's sign and axis say little."]}, "run_times": {"this_property": ["Our DFT code, r²SCAN single point with electric field gradients, 2 runs (16 atoms, spin-polarised): 2.7 min (392 k-points) and 4.2 min (810 k-points) on 16 vCPUs (AMD EPYC).", "Our DFT code, r²SCAN single point (16 atoms, 392 k-points, spin-polarised): 2.6 min on 16 vCPUs (AMD EPYC).", "Together these used 2.5 vCPU-hours."]}}